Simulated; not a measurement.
{"material": "amorphous Zn₄₈In₃₈Sn₁₄ oxide", "family": "amorphous oxide semiconductors", "design": {"base": "Zn", "second": "Sn", "second_percent": 14, "third": "In", "third_percent": 38, "fourth": null, "fourth_percent": 0}, "nominal_atomic_percent": {"In": 16.31, "O": 57.08, "Sn": 6.01, "Zn": 20.6}, "method": "One cell of this glass, which learned potentials quenched from the melt and DFT then relaxed. One cell's values scatter about the glass's. Springs kept the hot anions from pairing. So fast a quench leaves more disorder than a real glass has, and the composition may really crystallise or unmix. VASP then calculated the cells in r²SCAN+rVV10 at one k-point, without spin. A cell counts as relaxed if no force is over 0.15 eV/Å. A learned potential proposes how the ions follow a strain or a field, and directions in which it slides are pinned. That can leave one cell's modulus a fifth too high. The moduli are Voigt's averages, an upper bound. Neighbours are counted within 1.32 times the cation's usual distance to its three nearest anions, and their means are over the cations. The mean bond length averages each kind of bond's median. The formation energy is from the elements' crystals and molecules, whose runs had their own cutoff and k-meshes, with no correction. The electrons' responses are plain r²SCAN's. ε∞ is from our DFT code, by perturbation theory on a 3×3×3 mesh, with the cells as VASP had relaxed them. The ions' part of κ is VASP's, with Born charges from a finite field at one k-point. The spectrum is VASP's, of independent electrons on a 3×3×3 mesh, with the empty bands raised by HSE06's shift. Tauc's line is fitted where α is 30,000 to 200,000 per cm, and no gap is given where it ends well below the cells' lowest transitions. The index is at 633 nm, from our DFT code's ε∞, with that spectrum's dispersion.", "check_against_measurements": {"summary": "Against measurements on dense films and bulk glasses of oxides and oxynitrides, this method's mean error, and its root-mean-square error in a change, were: density 1% low and 5% (45 cases); Young's modulus 18% low and 21% (29 cases); index 1% high and 3% (34 cases); dielectric constant κ 3% low and 37% (76 cases); Tauc gap 13% low and 23% (31 cases, and 1 with no value). Over amorphous materials of all sorts, they were 1% high and 2% for 50 bond lengths, and 1% high and 13% for 53 coordination numbers. No formation energy or thermal conductivity was compared. Those cases had ε∞ from VASP's finite field at one k-point, so the index and κ with our DFT code's ε∞ haven't been compared with measurements.", "properties": {"density": {"bar": "met", "least_change_taken_as_resolved": "12%"}, "Young's modulus": {"bar": "missed, with an error in a change of 21% (23% among films), against a bar of 11% and 64% for predicting no change", "least_change_taken_as_resolved": "26%"}, "refractive index": {"bar": "missed, with an error in a change of 4.1% among films, against a bar of 3.5% and 19% for predicting no change", "least_change_taken_as_resolved": "7%"}, "dielectric constant κ": {"bar": "missed, with an error in a change of 37% (45% among films), against a bar of 15% and 90% for predicting no change", "least_change_taken_as_resolved": "57%"}, "mean bond length": {"bar": "missed, with an error in a change of 2.7% among films, against a bar of 2% and 22% for predicting no change", "least_change_taken_as_resolved": "4%"}, "mean coordination number": {"bar": "missed, with an error in a change of 13% (15% among films), against a bar of 10% and 69% for predicting no change", "least_change_taken_as_resolved": "17%"}}}, "atoms_in_the_cell": {"In": 16, "O": 56, "Sn": 6, "Zn": 20}, "density_g_per_cm3": 6.329, "youngs_modulus_gpa": 108.964, "mean_coordination": 4.929, "mean_bond_length_angstrom": 2.082, "formation_energy_ev_per_atom": -1.683, "static_dielectric_constant": 13.908, "refractive_index": 2.188, "bulk_modulus_gpa": 110.617, "shear_modulus_gpa": 40.785, "electronic_dielectric_constant": 4.445, "hse06_gap_between_levels_at_gamma_ev": 2.101, "failures": [], "structure_from_the_learned_potential": {"cubic_cell_side_angstrom": 10.785, "positions_angstrom": {"In": [[7.945, 8.458, 3.326], [6.695, 9.288, 0.324], [9.44, 2.868, 7.218], [4.005, 10.209, 9.465], [3.87, 8.661, 5.812], [4.031, 4.625, 0.717], [1.299, 1.588, 0.333], [9.21, 10.485, 9.22], [7.074, 5.263, 8.822], [1.831, 9.846, 3.511], [6.907, 8.201, 7.814], [4.122, 6.865, 9.21], [9.512, 7.507, 10.733], [2.552, 3.5, 3.223], [9.9, 9.986, 6.082], [1.796, 0.701, 7.214]], "O": [[0.941, 0.086, 5.238], [6.083, 8.2, 2.038], [2.609, 1.039, 9.479], [6.853, 10.24, 3.66], [6.556, 3.342, 8.263], [0.695, 2.421, 7.283], [1.035, 5.123, 7.455], [0.001, 6.027, 0.572], [7.555, 6.544, 3.931], [4.715, 10.538, 0.904], [9.434, 4.586, 5.83], [0.592, 6.009, 3.721], [5.716, 9.212, 6.488], [0.521, 3.286, 10.181], [5.566, 4.895, 2.27], [0.987, 3.133, 4.524], [2.75, 5.785, 10.339], [8.641, 1.63, 8.663], [8.105, 6.523, 7.246], [8.231, 5.83, 10.695], [5.557, 5.585, 10.338], [10.758, 7.305, 8.984], [4.537, 7.009, 4.646], [2.483, 8.678, 9.73], [0.226, 10.098, 7.94], [3.01, 7.204, 7.376], [9.975, 3.771, 2.07], [5.188, 2.677, 10.734], [2.058, 8.175, 4.744], [4.327, 2.325, 3.327], [6.106, 1.412, 5.687], [10.742, 7.757, 6.495], [1.236, 8.462, 1.982], [8.822, 8.843, 1.432], [9.726, 9.083, 4.213], [9.279, 4.54, 8.682], [2.948, 9.82, 7.389], [8.131, 8.61, 9.603], [7.292, 2.734, 3.349], [3.309, 3.885, 8.131], [9.253, 0.945, 2.982], [2.809, 2.829, 1.196], [3.161, 4.688, 5.171], [7.625, 0.356, 10.754], [6.007, 4.395, 5.563], [5.394, 8.628, 9.506], [8.176, 9.942, 7.303], [5.465, 0.859, 8.664], [3.369, 1.99, 6.299], [1.109, 0.67, 2.325], [3.852, 10.169, 4.103], [9.18, 1.334, 5.659], [5.596, 6.396, 7.737], [10.759, 10.613, 10.759], [2.865, 5.405, 2.393], [7.964, 3.256, 0.266]], "Sn": [[9.771, 4.363, 0.084], [7.659, 1.106, 4.365], [10.063, 6.048, 7.435], [2.064, 3.662, 6.46], [6.913, 1.976, 9.761], [1.432, 8.341, 7.949]], "Zn": [[0.127, 7.596, 4.554], [4.656, 5.736, 6.151], [1.341, 9.2, 0.298], [5.122, 9.766, 2.727], [9.982, 10.379, 1.824], [0.081, 1.449, 4.076], [5.704, 3.682, 3.788], [1.725, 4.604, 9.255], [4.286, 1.094, 4.847], [4.0, 2.426, 9.135], [6.415, 0.11, 7.087], [2.661, 6.374, 4.179], [8.564, 2.449, 1.945], [6.893, 5.004, 0.967], [10.287, 4.46, 3.912], [5.373, 2.961, 6.764], [4.426, 1.594, 1.437], [1.295, 6.452, 1.864], [7.661, 5.463, 5.492], [5.702, 6.609, 3.193]]}}, "structure_relaxed_by_dft": {"cubic_cell_side_angstrom": 10.764, "positions_angstrom": {"In": [[7.922, 8.437, 3.314], [6.682, 9.264, 0.326], [9.41, 2.864, 7.204], [3.994, 10.187, 9.455], [3.86, 8.645, 5.796], [4.032, 4.602, 0.714], [1.282, 1.588, 0.337], [9.189, 10.463, 9.203], [7.06, 5.252, 8.803], [1.813, 9.826, 3.515], [6.897, 8.191, 7.799], [4.114, 6.85, 9.202], [9.511, 7.501, 10.718], [2.548, 3.495, 3.215], [9.881, 9.959, 6.075], [1.788, 0.702, 7.22]], "O": [[0.939, 0.083, 5.235], [6.064, 8.176, 2.034], [2.589, 1.033, 9.46], [6.833, 10.222, 3.639], [6.547, 3.334, 8.239], [0.688, 2.42, 7.265], [1.041, 5.126, 7.428], [0.017, 6.01, 0.562], [7.563, 6.511, 3.891], [4.688, 10.505, 0.892], [9.416, 4.573, 5.807], [0.595, 5.985, 3.692], [5.703, 9.19, 6.464], [0.52, 3.277, 10.151], [5.56, 4.869, 2.262], [0.988, 3.126, 4.516], [2.746, 5.771, 10.33], [8.637, 1.633, 8.665], [8.09, 6.521, 7.216], [8.225, 5.831, 10.675], [5.549, 5.575, 10.32], [10.736, 7.286, 8.96], [4.536, 7.0, 4.64], [2.485, 8.648, 9.713], [0.226, 10.077, 7.936], [3.013, 7.178, 7.357], [9.97, 3.741, 2.053], [5.176, 2.674, 10.72], [2.045, 8.155, 4.742], [4.321, 2.313, 3.316], [6.096, 1.416, 5.672], [10.71, 7.753, 6.469], [1.244, 8.444, 1.979], [8.805, 8.82, 1.43], [9.7, 9.072, 4.194], [9.264, 4.54, 8.66], [2.945, 9.798, 7.375], [8.121, 8.592, 9.584], [7.317, 2.761, 3.38], [3.313, 3.892, 8.117], [9.231, 0.939, 2.975], [2.79, 2.823, 1.192], [3.159, 4.675, 5.151], [7.598, 0.355, 10.744], [5.99, 4.396, 5.562], [5.387, 8.611, 9.485], [8.152, 9.932, 7.284], [5.443, 0.861, 8.655], [3.369, 1.985, 6.303], [1.109, 0.663, 2.32], [3.832, 10.147, 4.096], [9.169, 1.332, 5.655], [5.59, 6.391, 7.728], [10.727, 10.602, 10.737], [2.886, 5.4, 2.389], [7.945, 3.254, 0.259]], "Sn": [[9.756, 4.356, 0.081], [7.647, 1.102, 4.359], [10.041, 6.038, 7.407], [2.061, 3.657, 6.447], [6.898, 1.974, 9.742], [1.432, 8.319, 7.928]], "Zn": [[0.113, 7.568, 4.522], [4.632, 5.728, 6.156], [1.342, 9.202, 0.296], [5.094, 9.74, 2.722], [9.972, 10.347, 1.832], [0.064, 1.454, 4.085], [5.697, 3.67, 3.79], [1.711, 4.605, 9.236], [4.278, 1.088, 4.843], [3.982, 2.421, 9.124], [6.379, 0.115, 7.074], [2.654, 6.364, 4.171], [8.535, 2.43, 1.928], [6.894, 5.001, 0.972], [10.253, 4.443, 3.892], [5.339, 2.964, 6.754], [4.414, 1.582, 1.439], [1.326, 6.436, 1.833], [7.639, 5.454, 5.474], [5.68, 6.579, 3.185]]}}, "run_times": ["r²SCAN response to a field in our DFT code, 4 runs (98 to 100 atoms): 28 to 31 s each on one H100."]}